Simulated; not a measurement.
{"formula": "YRuSi3", "space_group": "I4mm", "property": "Mössbauer parameters", "of": {"nucleus": "99Ru"}, "method": {"name": "r²SCAN", "program": "dft", "known_error": "In our tests its isomer shifts missed 11 measured ones by 0.06 mm/s on average, of a range of 1.9."}, "notes": ["The parameters are for atoms at rest. Velocities are for the γ ray of 89.4 keV. The coupling is eQVzz, for the excited level's tabulated quadrupole moment Q of +231 mb (Stone, IAEA, INDC(NDS)-0833, 2021).", "The isomer shift is against Ru metal, from the density at the nucleus by a straight line that is fitted to the measured shifts of 11 sites. Four of those are complex ions, which we calculated in salts of our own choice. We haven't compared this nucleus's calculated couplings with measured ones."], "caution": "Some of these results are doubtful; see the notes after them.", "values": {"sites": {"Ru": {"isomer_shift_mm_per_s": -0.11, "quadrupole_coupling_mm_per_s": -0.2, "Vzz_1e21_V_per_m2": -2.63, "asymmetry": 0, "Vzz_axis": "along c (towards a neighbouring Si)"}}}, "structure": {"cell": {"a": 4.139, "c": 9.894}, "sites": [["Y", "2a", 0, 0, 0], ["Ru", "2a", 0, 0, 0.3425], ["Si", "2a", 0, 0, 0.576], ["Si", "4b", 0, 0.5, 0.2344]], "relaxed_in": "r²SCAN", "starting_structure": "a calculated one from the Alexandria database"}, "ground_state": {"method": "r²SCAN", "program": "dft", "energy_above_hull_meV_per_atom": 37, "magnetic_order": "none"}, "notes_on_the_results": {"notes": ["At Ru, a coarser mesh of k-points changes the quadrupole coupling by 0.01 mm/s.", "By Löwdin's projections, Ru's d orbitals hold 7.67 electrons, and dxy + dx²−y² − (dxz + dyz)/2 − dz² is 0.00, with z along the axis of Vzz. These counts move charge from anions to cations, so they compare only between sites with like neighbours, and to about 0.03 electron. A positive imbalance makes Vzz more positive, but uneven p orbitals, which aren't counted, often outweigh it."]}, "run_times": {"this_property": ["r²SCAN single point with electric field gradients, 2 runs (5 atoms): 15 s (2,025 k-points) and 24 s (4,800 k-points) on 4 vCPUs (AMD EPYC).", "r²SCAN single point (5 atoms, 1,125 k-points): 10 s on 4 vCPUs (AMD EPYC).", "Together these used 3.3 vCPU-minutes."]}}